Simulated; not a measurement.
{"formula": "Tb2ReC2", "space_group": "Pnma", "property": "plasma frequency and Fermi velocity", "method": {"name": "r²SCAN", "program": "Our DFT code and BoltzTraP2 26.3.1", "known_error": "In our tests on 28 metals, its plasma frequencies missed the measured ones by 13% in the median and were mostly too high, most of all in the magnets Fe and FeSn, at 1.7 and 2.6 times the measured."}, "notes": ["BoltzTraP2 interpolated the bands from 1911 irreducible k-points. The sums over the Fermi surface are at 300 K, without spin–orbit coupling. The plasma frequency is Drude's, unscreened. All electrons are taken to have one mean free path λ, which isn't calculated. Correlations that make electrons heavier are left out.", "The remaining notes are on the crystal's structure and ground state.", "Tb is calculated as trivalent, with its 4f electrons held in the core, so their moment and levels are left out. Its PAW file is pslibrary's, regenerated with an added f projector that was set by agreement with VASP.", "The ground state's values with spin–orbit coupling are our DFT code's without it, plus the changes that VASP finds in r²SCAN, since our DFT code can't add it with our PAW files that hold 4f electrons in the core."], "values": {"plasma_frequency_eV": 2.44, "rms_fermi_velocity_1e5_m_per_s": 3.08, "resistivity_times_mean_free_path_1e-16_ohm_m2": 28.7, "lowest_plasma_frequency_eV": 2.16, "highest_plasma_frequency_eV": 2.75, "resistivity_times_mean_free_path_along_best_axis_1e-16_ohm_m2": 22.3, "resistivity_times_mean_free_path_along_worst_axis_1e-16_ohm_m2": 33.9}, "structure": {"cell": {"a": 6.572, "b": 5.142, "c": 9.898}, "sites": [["Tb", "4c", 0.0314, 0.25, 0.2152], ["Tb", "4c", 0.1816, 0.25, 0.5551], ["Re", "4c", 0.2231, 0.25, 0.8638], ["C", "4c", 0.3194, 0.25, 0.0457], ["C", "4c", 0.4564, 0.25, 0.7411]], "relaxed_in": "r²SCAN", "starting_structure": "a calculated one from the Materials Project"}, "ground_state": {"method": "r²SCAN", "program": "our DFT code", "energy_above_hull_meV_per_atom": 0, "magnetic_order_without_4f_moments": "none"}, "notes_on_the_results": {"notes": ["The plasma frequency is 2.75 eV along a, 2.37 along b and 2.16 along c, with a root mean square of 2.44. On their own k-mesh, these sums have 0.40 states per eV and atom at the Fermi level.", "The resistivity times λ is 22.3 × 10⁻¹⁶ Ω m² along a, 33.0 along b and 33.9 along c, with a harmonic mean of 28.7."]}, "run_times": {"this_property": ["Our DFT code, r²SCAN single point with band energies, 10 runs (20 atoms, 140 k-points): from 14 s (bands at 54 k-points) to 82 s (bands at 955 k-points) on 16 vCPUs (AMD EPYC), summing to 7.1 min.", "BoltzTraP2, band interpolation and Boltzmann transport, 5 runs (20 atoms): from 3 s (6 bands, 54 irreducible k-points) to 20 s (7 bands, 1,911 irreducible k-points) on 4 vCPUs (AMD EPYC), summing to 36 s.", "Together these used 1.9 vCPU-hours."]}}